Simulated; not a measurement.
{"material": "amorphous Si₂₃Sb₅S₆₂Te₁₀", "nominal_atomic_percent": {"S": 62.0, "Sb": 5.0, "Si": 23.0, "Te": 10.0}, "how_its_cells_were_made": "A learned potential (a NEP) cooled 6 melts of about 100 atoms (starting temperature 1200 K) at 0.7 K/ps, under 0.3 GPa, and another, PET-MAD, annealed them. VASP, in r²SCAN+rVV10 without spin, then relaxed each glass's atoms and volume at 0 K. The melts were cooled under a load, which was chosen to bring six trial glasses near their measured densities. So fast a quench leaves more disorder than a real glass has, and the composition may really crystallise or unmix.", "cell": "Number 5 of 6. One cell's values scatter about the glass's.", "atoms_in_the_cell": {"S": 61, "Sb": 4, "Si": 23, "Te": 10}, "structure": {"method": "A learned potential's quench, last relaxed in r²SCAN+rVV10 by our DFT code.", "cubic_cell_side_angstrom": 14.071, "positions_angstrom": {"S": [[11.53, 9.45, 0.74], [13.09, 8.49, 8.6], [10.17, 5.4, 9.33], [10.64, 12.43, 5.63], [3.74, 8.73, 0.13], [6.28, 13.3, 12.83], [4.53, 3.33, 9.41], [4.78, 12.36, 7.74], [4.13, 13.58, 3.52], [3.53, 0.25, 10.78], [10.25, 6.78, 2.94], [8.89, 5.23, 0.07], [5.66, 2.74, 3.73], [0.46, 10.34, 13.97], [10.46, 3.33, 2.22], [0.75, 6.8, 12.56], [2.04, 3.47, 11.72], [6.99, 4.25, 6.75], [11.83, 1.42, 4.9], [4.0, 5.1, 5.79], [9.22, 0.73, 0.09], [5.57, 2.61, 12.34], [0.36, 7.6, 2.11], [12.32, 5.5, 0.23], [3.69, 9.02, 6.69], [11.4, 2.36, 8.26], [8.39, 11.78, 1.01], [3.54, 1.34, 0.6], [2.17, 2.08, 3.78], [11.47, 12.99, 2.11], [13.72, 4.94, 8.79], [2.75, 10.61, 2.58], [3.75, 7.22, 3.35], [8.5, 0.39, 3.39], [7.51, 6.71, 11.33], [0.98, 13.51, 1.65], [13.35, 10.4, 3.42], [12.8, 3.04, 11.29], [9.06, 2.24, 10.84], [4.17, 5.83, 12.3], [6.77, 0.68, 9.47], [5.09, 9.48, 9.99], [1.94, 10.06, 7.22], [2.21, 7.46, 9.37], [10.13, 4.09, 5.67], [8.6, 1.03, 6.63], [5.47, 6.56, 8.71], [12.95, 4.78, 3.72], [9.19, 12.3, 11.56], [10.51, 7.75, 11.92], [6.08, 9.42, 2.84], [6.49, 7.68, 5.71], [0.69, 7.0, 6.08], [8.14, 8.34, 0.47], [12.25, 13.55, 12.53], [6.83, 5.86, 2.7], [4.44, 1.64, 6.51], [9.0, 8.29, 8.51], [3.36, 11.91, 13.27], [7.1, 12.24, 5.39], [1.76, 4.8, 0.86]], "Sb": [[1.98, 14.0, 13.43], [6.89, 12.56, 10.58], [12.61, 6.48, 7.2], [10.98, 10.67, 2.84]], "Si": [[4.13, 3.89, 11.43], [5.84, 7.49, 3.68], [8.84, 13.48, 5.26], [13.47, 9.44, 1.53], [8.52, 6.6, 1.66], [4.08, 8.19, 8.66], [11.4, 3.34, 4.14], [0.97, 8.23, 7.79], [5.34, 3.42, 5.71], [8.79, 7.04, 12.98], [10.43, 2.11, 6.4], [4.07, 8.99, 2.22], [11.51, 5.21, 2.18], [2.51, 10.45, 0.46], [9.31, 7.19, 10.23], [5.7, 5.96, 6.71], [2.18, 5.25, 12.88], [0.25, 6.25, 0.48], [4.12, 1.41, 4.42], [8.3, 13.05, 13.35], [2.62, 0.55, 2.35], [9.46, 13.48, 1.76], [5.14, 1.58, 10.51]], "Te": [[10.48, 4.04, 11.34], [3.96, 11.75, 9.83], [7.18, 11.06, 7.52], [10.66, 0.58, 9.67], [10.0, 10.63, 7.36], [0.72, 3.48, 7.16], [13.14, 13.22, 8.54], [12.92, 1.7, 13.23], [1.09, 1.23, 8.54], [13.77, 12.35, 11.09]]}}, "density": {"method": "The volume that VASP's r²SCAN+rVV10 gave after the learned potential's quench.", "known_error": "It was about 4% under the measured density in 32 chalcogenide glasses and films.", "g_per_cm3": 2.6}, "thermal_conductivity": {"method": "Calculated by the harmonic theory of Allen and Feldman, in r²SCAN+rVV10 without spin, by our plane-wave PAW DFT code. That relaxed the cell's atoms again at its volume, to 0.003 eV/Å, and found its force constants by perturbation theory, at 300 eV and Γ. They were interpolated to 4×4×4 wavevectors. The long-ranged forces of the Born charges are left out in this cell, where the filled and empty levels at that k-point, which may be a defect's, lie within 0.5 eV, and the levels there are smeared by 0.05 eV. A mode's diffusivity sums its couplings to the others by the heat flux, and we gave that sum's delta function a Gaussian's standard deviation of 0.71 meV, which is four spacings of the lower half of the modes. The modes have Bose–Einstein statistics, and the structure is frozen at every temperature. Anharmonicity, the long free paths of sound waves, any electrons' heat and a film's interfaces are left out.", "known_error": "It usually reads low, and it failed its check on changes. For about 35 chalcogenide glasses and films at room temperature, it gave a median of about 0.75 of the measured value, and 0.6 to 1.15 for eight in ten. Most bulk selenides read about 0.7, as did Ge₂Sb₂Te₅, the best-measured film, while one laboratory's films and two Te-rich glasses mostly read high. It followed the changes among bulk Ge–Ga–Se glasses, but among like tellurides it did worse than assuming none. Other temperatures are unchecked, and many such glasses soften or crystallise below 600 K.", "cautions": ["Some of these results are doubtful; see the notes after them."], "at_300_k_w_per_m_k": 0.17, "along_x_y_and_z_at_300_k_w_per_m_k": [0.153, 0.183, 0.175], "by_temperature_w_per_m_k": {"100 K": 0.136, "150 K": 0.151, "200 K": 0.16, "250 K": 0.166, "300 K": 0.17, "400 K": 0.175, "500 K": 0.177, "600 K": 0.179}, "notes_on_the_results": {"cautions": ["In this cell, halving or doubling the Gaussian changes the value at 300 K by 10%."]}}, "run_times": ["r²SCAN+rVV10 relaxation, perturbation theory and Allen–Feldman sums in our DFT code (98 atoms): 497 s on 16 vCPUs (AMD EPYC)."]}